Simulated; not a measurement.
{"formula": "As2S3", "space_group": "P2_1/c", "property": "Seebeck coefficient against doping and temperature", "of": {"carriers": "holes"}, "method": {"name": "Boltzmann equation at a constant relaxation time, on HSE06's bands with spin–orbit coupling, as our own script fitted them to its levels and r²SCAN's", "program": "The DFT code and BoltzTraP2 26.3.1", "known_error": "In our only tests with gaps over 1 eV in r²SCAN, on three oxides and TiCoSb, whose gaps reach 2.2 eV, it fell short of all 14 measured coefficients, typically by a third. Our checks add no k-points between the lines that a note describes, so a value can occasionally be off by several times what they show, above all where many bands cross near an edge, as in a supercell."}, "notes": ["Each mass is that of one parabolic band with as many holes and the same conductivity or Seebeck coefficient.", "The values without an axis are for grains of all orientations side by side. In so low a symmetry the axes are the conductivity's principal ones, which are found anew at each doping and temperature.", "While one sign of carrier conducts, the coefficient depends on how the relaxation time changes with energy, and not on its length. The second set of values has scattering in proportion to the density of states, which in doped crystals missed measurements by more, nearly always falling short, and sometimes had the wrong sign.", "The highest power factor is sought among the dopings of 10¹⁷ to 10²¹ per cm³ that give the coefficient the carriers' own sign, and leave the Fermi level within 0.5 eV of the gap.", "Doping only moves the Fermi level in the static crystal's bands, which is crude at 10²¹ per cm³. Phonon drag and polarons are left out, and whether the crystal can be so doped or so heated isn't calculated.", "The remaining notes are on the crystal's structure and ground state.", "The gap in r²SCAN+rVV10 is typically 20 to 30% too narrow, by our tests."], "values": {"net_doping_per_cm3": [1e+18, 1e+19, 1e+20, 1e+21], "seebeck_coefficient_microvolt_per_K": {"300 K": [572, 374, 183, 62], "600 K": [665, 467, 273, 113], "900 K": [725, 527, 331, 152]}, "seebeck_coefficient_with_scattering_by_density_of_states_microvolt_per_K": {"300 K": [535, 337, 144, 6], "600 K": [606, 408, 211, 39], "900 K": [656, 458, 261, 77]}, "seebeck_coefficient_by_axis_microvolt_per_K": {"best conducting": {"300 K": [569, 371, 180, 57], "600 K": [658, 460, 266, 105], "900 K": [717, 519, 323, 144]}, "second": {"300 K": [567, 369, 177, 63], "600 K": [660, 462, 269, 112], "900 K": [721, 522, 327, 149]}, "third": {"300 K": [619, 421, 229, 88], "600 K": [721, 523, 327, 148], "900 K": [775, 577, 380, 192]}}, "conductivity_over_relaxation_time_1e18_per_ohm_m_s": {"300 K": [0.025, 0.25, 2.4, 19], "600 K": [0.021, 0.21, 2.0, 16], "900 K": [0.016, 0.16, 1.6, 13]}, "conductivity_over_relaxation_time_by_axis_1e18_per_ohm_m_s": {"best conducting": {"300 K": [0.053, 0.53, 5.1, 36], "600 K": [0.043, 0.42, 4.1, 31], "900 K": [0.032, 0.32, 3.1, 25]}, "second": {"300 K": [0.017, 0.17, 1.6, 11], "600 K": [0.014, 0.14, 1.3, 10], "900 K": [0.01, 0.1, 1.0, 8.2]}, "third": {"300 K": [0.005, 0.05, 0.55, 7.9], "600 K": [0.0064, 0.064, 0.66, 7.1], "900 K": [0.0064, 0.064, 0.65, 6.4]}}, "fermi_level_below_the_valence_band_top_eV": {"300 K": [-0.11, -0.05, 0.02, 0.16], "600 K": [-0.28, -0.16, -0.04, 0.13], "900 K": [-0.48, -0.3, -0.12, 0.09]}, "conductivity_mass_in_electron_masses": {"300 K": [1.1, 1.1, 1.2, 1.5], "600 K": [1.4, 1.4, 1.4, 1.8], "900 K": [1.7, 1.7, 1.8, 2.1]}, "seebeck_mass_in_electron_masses": {"300 K": [1.8, 1.8, 1.8, 2.1], "600 K": [1.9, 1.9, 1.9, 2.1], "900 K": [2.0, 2.0, 2.0, 2.1]}, "highest_power_factor_over_relaxation_time_1e10_W_per_m_K2_s": {"300 K": 8.4, "600 K": 21, "900 K": 31}, "doping_at_that_power_factor_per_cm3": {"300 K": 2e+20, "600 K": 6e+20, "900 K": 8e+20}, "seebeck_coefficient_at_that_power_factor_microvolt_per_K": {"300 K": 152, "600 K": 146, "900 K": 169}, "gap_of_these_bands_eV": 2.71}, "structure": {"cell": {"a": 4.28, "b": 9.634, "c": 12.196, "beta": 110.07}, "sites": [["As", "4e", 0.0992, 0.3075, 0.2342], ["As", "4e", 0.3762, 0.179, 0.0129], ["S", "4e", 0.0569, 0.7061, 0.1224], ["S", "4e", 0.1672, 0.1028, 0.1517], ["S", "4e", 0.3865, 0.6222, 0.9007]], "relaxed_in": "r²SCAN+rVV10", "starting_structure": "a measured one from the Crystallography Open Database"}, "ground_state": {"method": "r²SCAN+rVV10", "program": "dft", "energy_above_hull_meV_per_atom": 0, "magnetic_order": "none"}, "notes_on_the_results": {"notes": ["The bands are r²SCAN's, corrected by a fit to HSE06's own levels at 36 k-points. Near the edges the fit misses a point that is left out of it by about 4 meV, on average.", "The bands have a gap of 2.71 eV, against a gap of 2.10 eV in r²SCAN with spin–orbit coupling.", "Within 0.3 eV of their top, the valence bands have maxima at the zone-boundary point k = (0.5, 0, 0) (one valley), at the zone-boundary point k = (0.5, 0.5, 0) (one valley, 0.14 eV lower), at Γ (one valley, 0.17 eV lower) and at a point near k = (0.36, 0, −0.63) (2 valleys, 0.27 eV lower). Here k is in the reciprocal axes of the conventional cell. Valleys with a barrier of under 15 meV between them count as one. Where two bands cross, the interpolation can make the crossing look like a valley.", "The sums count the calculated bands' states within 1.2 eV of the band edges, with BoltzTraP2's limit on the Fermi function's argument (fd._FD_XMAX) set to 60. For the second set, our script finds the mean squared velocity at each energy in bins of 0.005 meV, on up to eight randomly shifted k-meshes.", "BoltzTraP2 interpolated the bands from 2,067 k-points that symmetry leaves distinct, and misses further points near the edges by about 1 meV. The crystal's lattice planes lie up to 11.5 Å apart, so each k-point near a band edge was put on a line of 16 across the zone, at right angles to those planes. As a check, the sums were repeated with lines of half as many, and with a Fourier series that is smoother from one line to the next, each time with other random shifts. That changes the given tables of Seebeck coefficients and conductivities by 2% or less, with a coefficient's size taken as at least 86 μV/K and at most 500."]}, "run_times": {"this_property": ["r²SCAN single point (20 atoms, 20 k-points): 9 s on 4 vCPUs (AMD EPYC).", "r²SCAN single point (20 atoms, 84 k-points): 10 s on 16 vCPUs (AMD EPYC).", "r²SCAN single point with band energies, 3 runs (20 atoms, 20 k-points): from 6 s (bands at 37 k-points) to 14 s (bands at 72 k-points) on 16 vCPUs (AMD EPYC), summing to 28 s.", "r²SCAN+SOC single point with band energies, 32 runs (20 atoms, 20 k-points): from 13 s (bands at 6 k-points) to 6.0 min (bands at 73 k-points) on 16 vCPUs, summing to 50 min.", "Gaussian-process model of a hybrid's correction to the bands, 3 runs: 5 s each on 4 vCPUs (AMD EPYC), summing to 15 s.", "HSE06+SOC single point with band energies, 3 runs (20 atoms, 8 k-points, light settings): from 2.0 min (bands at 9 k-points) to 2.7 min (bands at 12 k-points) on 32 vCPUs (AMD EPYC), summing to 7.1 min.", "BoltzTraP2, band interpolation and Boltzmann transport, 3 runs (20 atoms, 22 bands): from 19 s (1,039 irreducible k-points) to 34 s (2,067 irreducible k-points) on 4 vCPUs (AMD EPYC), summing to 83 s.", "BoltzTraP2, band interpolation and search for valleys (20 atoms, 22 bands, 450 irreducible k-points): 3 s on 4 vCPUs (AMD EPYC).", "Together these used 17 vCPU-hours."]}}